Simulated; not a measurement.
{"formula": "GdTeI", "space_group": "Pmmn", "property": "Bader charges", "method": {"name": "r²SCAN+rVV10, with Bader's analysis of the density", "program": "our DFT code", "known_error": "In our tests on over 100 crystals, our DFT code's and VASP's mean charges of an element differed by 0.01 e in the median, and by about 0.3 e at most, in perchlorates, where our DFT code's match a calculation with all the electrons."}, "notes": ["A Bader charge is not an oxidation state: in a salt it's usually smaller, and in an alloy it also counts how the atoms share the space.", "Our own script averages the atoms' charges, and gives any maximum of the density on a bond between two like atoms of a non-metal or metalloid to those atoms.", "The values leave out spin–orbit coupling.", "The remaining notes are on the crystal's structure and ground state.", "The gap in r²SCAN+rVV10 is typically 20 to 30% too narrow, by our tests.", "With spin–orbit coupling a gap in r²SCAN+rVV10 is usually too narrow, so it needn't be nearer the real one than the gap without.", "r²SCAN+rVV10 can choose the wrong magnetic order, or give one to a crystal that really has none."], "caution": "The crystal's structure or ground state is in some doubt; see the notes after the results.", "structure": {"origin_choice": 2, "cell": {"a": 4.377, "b": 6.143, "c": 8.677}, "sites": [["Gd", "2a", 0.25, 0.25, 0.1372], ["Te", "2b", 0.25, 0.75, 0.1166], ["I", "2b", 0.25, 0.75, 0.6164]], "relaxed_in": "r²SCAN+rVV10", "starting_structure": "a calculated one, made by putting other elements into a structure from the Materials Project or the Crystallography Open Database and relaxing it with the learned potential PET-OMat"}, "values": {"mean_charges_e": {"Gd": 1.8, "Te": -1.16, "I": -0.64}, "mean_basin_volumes_Å3": {"Gd": 18.6, "Te": 46.4, "I": 50.8}}, "ground_state": {"method": "r²SCAN+rVV10", "program": "our DFT code", "energy_above_hull_meV_per_atom": 6, "magnetic_order": "antiferromagnetic"}, "notes_on_the_results": {"notes": ["The remaining notes are on the crystal's structure and ground state.", "The crystal's relaxation moved far from the starting structure."]}, "run_times": {"this_property": ["Our DFT code, r²SCAN+rVV10 single point with Bader charges (12 atoms, 90 k-points, spin-polarised): 55 s on 16 vCPUs (Intel Xeon)."]}}